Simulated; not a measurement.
{"formula": "BaCu2Ga2Al", "space_group": "Cmcm", "property": "Bader charges", "method": {"name": "r²SCAN, with Bader's analysis of the density", "program": "our DFT code", "known_error": "In our tests on over 100 crystals, our DFT code's and VASP's mean charges of an element differed by 0.01 e in the median, and by about 0.3 e at most, in perchlorates, where our DFT code's match a calculation with all the electrons."}, "notes": ["A Bader charge is not an oxidation state: in a salt it's usually smaller, and in an alloy it also counts how the atoms share the space.", "Our own script averages the atoms' charges, and gives any maximum of the density on a bond between two like atoms of a non-metal or metalloid to those atoms.", "Electrons between the atoms, as in an electride, count as an atom's unless the density has a maximum there."], "structure": {"cell": {"a": 10.745, "b": 8.102, "c": 5.155}, "sites": [["Ba", "4c", 0, 0.149, 0.25], ["Cu", "8e", 0.3007, 0, 0], ["Ga", "8g", 0.1965, 0.7744, 0.25], ["Al", "4c", 0, 0.5735, 0.25]], "relaxed_in": "r²SCAN", "starting_structure": "a calculated one from the Open Quantum Materials Database"}, "values": {"mean_charges_e": {"Ba": 1.11, "Cu": -0.57, "Ga": -0.42, "Al": 0.85}, "mean_basin_volumes_Å3": {"Ba": 25.7, "Cu": 16.5, "Ga": 20.2, "Al": 13.1}}, "ground_state": {"method": "r²SCAN", "program": "our DFT code", "energy_above_hull_meV_per_atom": 31, "magnetic_order": "none"}, "run_times": {"this_property": ["Our DFT code, r²SCAN single point with Bader charges (12 atoms, 420 k-points): 17 s on 16 vCPUs (AMD EPYC)."]}}